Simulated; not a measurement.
{"formula": "Sr2GdSbO6", "space_group": "P2_1/c", "property": "surface energy and band edges", "of": {"face": "(0 1 0)", "termination": "O, with O at 0.19 Å and SrO at 1.17 Å beneath it as cut"}, "method": {"name": "r²SCAN on a slab, with HSE06 for the band edges that are marked so", "program": "dft", "known_error": "Magnets with a gap are untested, and on ten faces of other crystals ionisation energies were on average 0.8 eV too low in r²SCAN and 0.4 eV off in HSE06, and up to 1.7 and 1.1 too low."}, "notes": ["The slab was started in the crystal's magnetic order, and no other was tried at the face.", "The band edges are the crystal's own, and leave out the face's states in the gap.", "The moments are sizes, for each element's outermost atoms, however deep those lie. Each is within a sphere whose radius is about 0.4 of its atom's shortest bond, so a change in that bond at the face changes the value by that alone.", "The cut breaks 12.4 Sr–O (2.65 to 2.80 Å), 4.1 Gd–O (2.27 Å) and 4.1 Sb–O (2.00 Å) bonds per nm², besides 2.1 Sr–O (3.36 Å) contacts, for the two new faces together.", "The slab's atoms weren't shaken in DFT, so any distortion that orders the orbitals at the face may have been missed. In our tests with a U on six faces whose ions have a choice of orbitals, shaking lowered two surface energies, by 12 and 23%.", "The slab is bare and stoichiometric. A learned potential (PET-OMat, with Tb for Gd) chose its cut and starting positions, from which r²SCAN relaxed it, with its middle held. A reconstruction may have been missed.", "The values leave out spin–orbit coupling.", "The remaining notes are on the crystal's structure and ground state.", "The gap in r²SCAN is typically 20 to 30% too narrow, by our tests.", "r²SCAN can choose the wrong magnetic order, or give one to a crystal that really has none."], "caution": "The crystal's structure or ground state is in some doubt; see the notes after the results.", "values": {"surface_energy_J_per_m2": 1.3, "ionisation_energy_eV": 6.36, "electron_affinity_eV": 1.83, "ionisation_energy_hse06_eV": 7.19, "electron_affinity_hse06_eV": 1.59, "gap_at_face_eV": 2.82, "filled_surface_states_above_valence_top_eV": 0.59, "empty_surface_states_below_conduction_bottom_eV": 1.12, "tensile_surface_stress_averaged_over_directions_N_per_m": 0.6, "outer_atoms_move_out_from_slab_middle_A": {"O": -0.38}, "moment_within_spheres_of_topmost_atoms_μB": {"Gd": 6.74}, "their_moment_within_spheres_in_the_crystal_μB": {"Gd": 6.84}}, "structure": {"cell": {"a": 5.841, "b": 5.915, "c": 10.124, "beta": 124.95}, "sites": [["Sr", "4e", 0.2594, 0.0367, 0.7504], ["Gd", "2a", 0, 0, 0], ["Sb", "2d", 0.5, 0, 0.5], ["O", "4e", 0.1863, 0.0241, 0.2674], ["O", "4e", 0.27, 0.6962, 0.0414], ["O", "4e", 0.3525, 0.2275, 0.0449]], "relaxed_in": "r²SCAN", "starting_structure": "a calculated one from the Open Quantum Materials Database", "slab": {"atoms": 60, "thickness_A": 17.7, "surface_cell": {"a": 5.84, "b": 8.3, "gamma": 90.3}}}, "ground_state": {"method": "r²SCAN", "program": "dft", "energy_above_hull_meV_per_atom": 0, "magnetic_order": "antiferromagnetic", "kind_of_order_is_decided_in_this_method": false}, "notes_on_the_results": {"notes": ["The remaining notes are on the crystal's structure and ground state.", "Learned potentials relaxed some other structures of this formula and put them higher, and DFT didn't calculate them, so one may still be lower.", "The magnetic order is undecided, since the lowest states are too close to rank with confidence.", "The gap depends on the order: in r²SCAN and on the same k-points, another state, with a net moment of 7.0 μB per formula unit, has a gap that is 0.17 eV narrower."]}, "run_times": {"this_property": ["The learned potential PET-OMat, first guess at the structure, which DFT may not use (20 atoms): 8 s on 4 vCPUs (AMD EPYC).", "The learned potential PET-OMat, screening and relaxations of candidate slabs, 3 runs (at most 96 atoms): from 86 s (1 face) to 4.8 min (14 faces) on 16 vCPUs (AMD EPYC), summing to 7.8 min.", "r²SCAN single point, 13 runs (spin-polarised): from 12 s (20 atoms, 60 k-points) to 2.8 min (60 atoms, 12 k-points, cell with vacuum) on 16 vCPUs (Intel Xeon), summing to 17 min.", "r²SCAN relaxation in a fixed cell, 6 runs (spin-polarised, cell with vacuum): from 76 s (40 atoms, 6 k-points, 7 steps) to 2.7 min (60 atoms, 6 k-points, 8 steps) on 16 vCPUs, summing to 11 min.", "r²SCAN single point with band energies, 3 runs (60 atoms, spin-polarised, cell with vacuum): from 5.1 min (16 k-points, bands at 38 k-points) to 6.8 min (12 k-points, bands at 29 k-points) on 16 vCPUs (Intel Xeon), summing to 18 min.", "r²SCAN single point with band energies, 2 runs (20 atoms, 24 k-points, bands at 1 k-point, spin-polarised): 26 to 44 s each on 4 vCPUs (Intel Xeon).", "HSE06 single point with band energies (20 atoms, 24 k-points, bands at 4 k-points, spin-polarised): 86 s on 16 vCPUs (Intel Xeon).", "HSE06 single point, 3 runs (40 atoms, spin-polarised, cell with vacuum): from 2.3 min (6 k-points) to 2.4 min (9 k-points) on 16 vCPUs (Intel Xeon), summing to 7.1 min.", "Together these used 17 vCPU-hours.", "These runs were for 3 cuts of its faces together."]}}